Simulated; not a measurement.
{"formula": "TiNb2Te4", "space_group": "C2/m", "property": "magnetic ground state among collinear orders", "method": {"name": "r²SCAN", "program": "dft", "known_error": "On metals with no moment on V to Ni or in an f shell in our tests, it told rightly whether a magnet has a net moment or is an antiferromagnet in 4 of 7, gave moments to 7 of 18 that have no magnetic order, and made weak magnets' moments several times too large. Its competing phases and elements may have used one too. Put on one zero, their energies agreed within 0.13 meV per atom in nine of ten, but about one magnetic run in fifty ended in another state."}, "notes": ["The moments are spins alone, and a site's is that within a sphere whose radius is about 0.4 of its atom's shortest bond.", "A label such as Te2 counts that element's sites, in the structure's order.", "The values with spin–orbit coupling rest on a further run, with no atom moved and the spins started along c. All the others leave it out.", "The polarisation is averaged over about 0.1 eV.", "r²SCAN can give a metal moments that are too large, or that the real one lacks, and can choose the wrong order."], "caution": "Some of these results are doubtful; see the notes after them.", "values": {"magnetic_order": "ferromagnetic", "kind_of_order_is_decided_in_this_method": false, "net_moment_μB_per_formula_unit": 1.31, "magnetisation_T": 0.088, "site_moments_μB": {"Ti": 1.11, "Te2": -0.05}, "spin_polarisation_at_fermi_level_percent": 42, "with_spin_orbit": {"sizes_of_spin_moments_μB": {"Ti": 1.13}, "net_spin_moment_μB_per_formula_unit": 1.41}, "without_it_on_the_same_k_points": {"sizes_of_spin_moments_μB": {"Ti": 1.12}, "net_spin_moment_μB_per_formula_unit": 1.38}, "list_of_orders": [{"order": "parallel spins", "energy_meV_per_magnetic_atom": 0}, {"order": "spins opposed in none of the Ti–Ti pairs at 3.72 Å, all at 6.81 Å and none at 7.74 Å", "energy_meV_per_magnetic_atom": 0.1}, {"order": "spins opposed in none of the Ti–Ti pairs at 3.72 Å, all at 6.81 Å and all at 7.74 Å", "energy_meV_per_magnetic_atom": 1.5}, {"order": "spins opposed in none of the Ti–Ti pairs at 3.72 Å, none at 6.81 Å and all at 7.74 Å", "energy_meV_per_magnetic_atom": 4.0}, {"order": "spins opposed in all of the Ti–Ti pairs at 3.72 Å, all at 6.81 Å and half at 7.74 Å", "energy_meV_per_magnetic_atom": 34}]}, "structure": {"cell": {"a": 15.021, "b": 3.722, "c": 6.815, "beta": 114.99}, "sites": [["Ti", "2a", 0, 0, 0], ["Nb", "4i", 0.2557, 0, 0.3291], ["Te", "4i", 0.1016, 0, 0.4476], ["Te", "4i", 0.3593, 0, 0.0224]], "relaxed_in": "r²SCAN", "starting_structure": "a calculated one from the Alexandria database"}, "ground_state": {"method": "r²SCAN", "program": "dft", "energy_above_hull_meV_per_atom": 5}, "notes_on_the_results": {"notes": ["By their coarse meshes of k-points, the list's energies can be several meV off.", "The magnetic order is undecided, since the lowest states are too close to rank with confidence. One of them has opposed spins and no net moment, and the values are for another.", "This is the lowest state found from nine collinear starts. The list's distances and energies, per Ti, are from rougher runs with fewer k-points, on the structure relaxed from parallel spins. With the two compared states relaxed and with the full k-points, the best other state lies 1.3 meV per Ti higher. The list leaves out further states, from +24 up."]}}